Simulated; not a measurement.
{"material": "amorphous Zr₅₉Ta₃₄Ni₇", "nominal_atomic_percent": {"Ni": 7.0, "Ta": 34.0, "Zr": 59.0}, "how_its_cells_were_made": "The learned potential PET-MAD-S 1.6 cooled 6 melts of about 100 atoms (starting temperature 2300 to 2400 K) at 18 to 55 K/ps, with its pressure corrected to DFT's, to 45% of their starting temperature, and then to 300 K in a few ps. VASP, in r²SCAN at one k-point, without spin, then relaxed each glass's atoms and volume at 0 K. So fast a quench leaves more disorder than a real glass has, and the composition may really crystallise or unmix.", "cells": 6, "density": {"method": "The volume that VASP's r²SCAN gave after the learned potential's quench.", "known_error": "Against 31 measured amorphous metals it was 3% high on average, and its root-mean-square error in a change was 9%.", "g_per_cm3": 9.58}, "resistivity": {"method": "Calculated by the Kubo–Greenwood formula, in r²SCAN without spin, by our plane-wave PAW DFT code, at 500 eV on a shifted 3×3×3 mesh. The formula's delta function is broadened to a half-width of 0.1 eV at 1/e of its height. The cells' conductivities are averaged over the axes and then over the cells. The structure is VASP's relaxed one, with no thermal motion, so the temperature enters only by the Fermi function. Spin–orbit coupling, localisation beyond the cell, and a real sample's impurities, voids and surfaces are left out.", "known_error": "It narrowly missed our bar on 93 measured amorphous metals with under 40% of Mn, Fe and Co. It was about 10% low on average, and the root-mean-square error of the logarithm was 26% (32% among films), against 53% for one constant. By a split made afterwards, the 71 that are based on transition metals give 21% against 28%, with 83% of clearly different pairs in the right order, where our bar is 85%. All ten that measure over 300 µΩ cm came out at 0.4 to 0.7 of that. Only one of the 93 held nitrogen, and none was a boride or phosphide of an early transition metal.", "numerical_tests": "In tests on other cells, a 4×4×4 mesh moved seven resistivities by −2 to +7%. In PBEsol, 200 atoms moved three glasses' by about 1%, and raised a better conductor's by 19%. Our own sum on VASP's matrix elements agreed within 3% in three cells, in r²SCAN and PBEsol.", "cautions": ["Some of these results are doubtful; see the notes after them."], "at_300_k_microohm_cm": 142.0, "its_standard_error_over_the_cells": 1.0, "by_cell_microohm_cm": {"1": 141.0, "2": 137.0, "3": 144.0, "4": 146.0, "5": 141.0, "6": 141.0}, "at_other_broadenings_microohm_cm": {"0.05 eV": 145.0, "0.2 eV": 138.0, "0.4 eV": 134.0}, "notes_on_the_results": {"cautions": ["In cells 3 and 6, the program found no broadening at which the conductivity is level at 300 K.", "Among the checked alloys that were calculated at 100 to 200 µΩ cm, one constant did as well as this method (22%), so a small difference from another such alloy may not be real."]}}, "thermal_conductivity": {"method": "The electrons' part is from the same Kubo–Greenwood sums, in r²SCAN without spin, by our plane-wave PAW DFT code. The vibrations' part is by the harmonic theory of Allen and Feldman, in r²SCAN without spin, by our plane-wave PAW DFT code. That relaxed the atoms of cells 1 and 2 again, and found the force constants by perturbation theory, at 500 eV and Γ with the levels smeared by 0.2 eV. They were interpolated to 4×4×4 wavevectors, and the theory's delta function was given a standard deviation of 0.42 to 0.43 meV. The structure is frozen at every temperature. Anharmonicity and the long free paths of sound waves are left out.", "known_error": "It failed our check on 17 totals from laboratories, with a root-mean-square error of the logarithm of 44%, against 42% for a guess from one resistivity for all. Without one paper's three Fe–Sn films, whose values are indirect, those are 27 and 39%. By a split made afterwards, the seven non-magnetic ones, all bulk glasses of Zr or Pd, give 9 and 15%, but are too few to judge by. The electrons' part has the resistivity's error. In five non-magnetic glasses the vibrations' part was 0.4 to 0.8 of what the measured total leaves after the Wiedemann–Franz law. Only room temperature was compared.", "total_at_300_k_w_per_m_k": 5.73, "electrons_part_at_300_k_w_per_m_k": 5.22, "their_lorenz_number_v2_per_k2": 2.46e-08, "vibrations_part_at_300_k_w_per_m_k": 0.51, "total_by_temperature_w_per_m_k": {"100 K": 2.15, "150 K": 3.07, "200 K": 3.96, "250 K": 4.85, "300 K": 5.73, "400 K": 7.51, "500 K": 9.3, "600 K": 11.1}}, "thermopower": {"method": "The same Kubo–Greenwood sums, in r²SCAN without spin, by our plane-wave PAW DFT code.", "known_error": "It isn't converged in the mesh or the broadening, and halving or doubling that flipped its sign in about a third of 270 alloys. In three papers' nine glasses, eight of them based on Ca or Ga, its sign was right, and its root-mean-square error was 4 µV/K, against 6 for guessing zero. It didn't follow their changes with composition.", "at_300_k_microvolt_per_k": 2.7, "its_standard_error_over_the_cells": 1.0, "at_other_broadenings_microvolt_per_k": {"0.05 eV": 3.7, "0.2 eV": 2.7}}, "density_of_states": {"method": "Our sums over the same levels, in r²SCAN without spin, by our plane-wave PAW DFT code, each broadened by exp(−x²/s²) with s = 0.15 eV, and counting both spins.", "known_error": "It wasn't checked against measurements. A measured Sommerfeld coefficient is larger than the bare one, by the electrons' coupling to vibrations and spins.", "at_the_fermi_level_per_ev_and_atom": 1.1, "bare_sommerfeld_coefficient_mj_per_k2_and_mole_of_atoms": 2.5, "by_depth_below_the_fermi_level_per_ev_and_atom": {"0.5 eV": 1.3, "1 eV": 1.4, "1.5 eV": 1.21, "2 eV": 1.01, "2.5 eV": 1.15, "3 eV": 1.2, "3.5 eV": 0.75, "4 eV": 0.33, "4.5 eV": 0.21, "5 eV": 0.15, "5.5 eV": 0.11, "6 eV": 0.09, "6.5 eV": 0.07, "7 eV": 0.01, "7.5 eV": 0.0, "8 eV": 0.0}}, "thermodynamics": {"method": "Our harmonic sums over the modes of cells 1 and 2, in r²SCAN without spin, by our plane-wave PAW DFT code, at constant volume and with no part for electrons or spins.", "known_error": "They weren't checked against measurements. They leave out anharmonicity, expansion, the glass transition and the configurational entropy.", "heat_capacity_j_per_g_k": {"100 K": 0.157, "150 K": 0.182, "200 K": 0.193, "250 K": 0.199, "300 K": 0.202, "400 K": 0.205, "500 K": 0.206, "600 K": 0.207}, "vibrational_entropy_at_300_k_j_per_k_and_mole_of_atoms": 40.4, "zero_point_energy_mev_per_atom": 23.6}, "notes_on_the_results": {"remarks": ["1 of the 6 melts showed Bragg peaks at first, and ended amorphous only when cooled again, faster."]}, "run_times": ["r²SCAN ground state and Kubo–Greenwood sums in our DFT code, 6 runs (100 atoms): 414 to 513 s each on 16 vCPUs (AMD EPYC).", "r²SCAN relaxation, perturbation theory and Allen–Feldman sums in our DFT code, 2 runs (100 atoms): 3,803 to 3,851 s each on 16 vCPUs (AMD EPYC)."]}